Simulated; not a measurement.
{"material": "amorphous Y₀.₆Ti₀.₄O₁.₇ on SiGe", "family": "amorphous insulators on silicon, germanium and other cubic channels", "design": {"channel": "SiGe", "host": "Y", "guest": "Ti", "share": 0.4, "nitrogen": 0}, "what": "one periodic stack of amorphous Y₀.₆Ti₀.₄O₁.₇ and SiGe(001), with two interfaces", "formula": "Ti17Y26Ge44O89Si44", "method": "A stack is periodic, with two abrupt interfaces on SiGe(001), and has no native oxide, interlayer, hydrogen or fixed charge. The insulator has just enough extra anions to take the electrons of the faces' cut bonds. The channel is an unstrained, ordered cell of eight atoms, and not a random alloy. The insulator was melted and quenched between the faces by the learned potential PET-MAD, with every mass set to 25 u, under restraints that keep the channel whole, its back bonds free of anions, the anions apart and the film unpolarised. Then r²SCAN relaxed it for up to about eight steps at one k-point, with the channel's inner planes held, and lined up the two sides by the potentials at their atoms. The insulator's edges are medians over 6 cells of the glass alone, which PET-MAD quenched and r²SCAN relaxed. They are from PBE0 with 1/ε∞ of exact exchange, in one snapshot of PET-MAD's zero-point and 300 K vibrations. The channel's edges are HSE06's at r²SCAN's lattice, with the valence edge raised as spin–orbit coupling raises r²SCAN's. The code is our DFT code, but for the channel's lattice and spin–orbit shift and the glass's ε∞, which are VASP's.", "check_against_measurements": {"summary": "This method failed its check, against internal photoemission from one group on 12 channels and photoemission from seven groups on silicon. Between channels, a change in the insulator's conduction edge over the channel's valence edge was 0.68 eV off (root mean square), where 0.5 was allowed and predicting no change gives 0.70. A change of insulator was 0.69 eV off for electrons, against 0.64, and 0.87 for holes, against 0.92. Without silica, both were about twice as far off as predicting no change. Against internal photoemission, the conduction edges of insulators other than silica lay 0.5 eV too low on silicon, on average, and 0.5 eV too high on germanium. Barriers for holes were 0.7 eV too high on average, and Al₂O₃'s and HfO₂'s on silicon 0.9 to 2.3 eV too high. Nine of the alloy channels weren't compared, SiGe among them. The channel's gap, which the barrier for electrons subtracts, is unchecked, as are the density, the permittivity and the bonds.", "properties": {}}, "caveats": ["The potential feels no long-range field, and it sets where the ions near the interface end up, and so the interface's dipole. Melting eight pairs again in r²SCAN moved their mean barriers by up to 0.7 eV, and the standard errors leave that out.", "A stack has a gap if r²SCAN gives it over 0.3 eV at its one k-point. The others are averaged in, and the mean is unsound if they are the majority.", "By our own rule, a cell is partly crystallised if its cations' strongest Bragg peak is over half a perfect crystal's. Glassy ones have 0.15 to 0.4 of it, and some lie between.", "The hybrid's gaps of these glasses can miss those of real films by about 2 eV either way. Silica's is 9.9 eV against a measured 8.9 (Afanas'ev and Stesmans, 2000)."], "this_stack": {"electron_barrier_ev": 1.185, "hole_barrier_ev": 3.408, "r2scan_gap_at_one_k_point_ev": 0.841}, "mean_of_all_stacks": {"electron_barrier_ev": 1.374, "hole_barrier_ev": 3.218, "percent_with_a_gap": 100.0}, "partly_crystallised": false, "strongest_bragg_peak_of_the_cations": 0.193, "mean_atom_of_the_channel_faces": {"bonds_to_insulator_anions": 2.062, "bonds_to_insulator_cations": 0.0, "bonds_along_the_face": 0.0, "share_with_under_four_bonds": 0.0}, "largest_force_left_ev_angstrom": 0.154, "quench_ps": 14.1, "structure_from_learned_potential": {"lattice_angstrom": [[11.106, 0.0, 0.0], [0.0, 11.106, 0.0], [0.0, 0.0, 30.398]], "sites_fractional": [["Si", 0.0292, 0.0289, 0.4605], ["Ge", 0.2551, 0.2272, 0.4504], ["Si", 0.988, 0.4633, 0.4609], ["Ge", 0.2565, 0.7659, 0.4668], ["Si", 0.4957, 0.9427, 0.4868], ["Ge", 0.7664, 0.258, 0.4511], ["Si", 0.5372, 0.5242, 0.4603], ["Ge", 0.738, 0.745, 0.4489], ["Si", 0.1234, 0.3683, 0.4111], ["Ge", 0.4033, 0.1033, 0.4113], ["Si", 0.1269, 0.8812, 0.4149], ["Ge", 0.379, 0.6238, 0.4184], ["Si", 0.6251, 0.3833, 0.4095], ["Ge", 0.8889, 0.1196, 0.4098], ["Si", 0.6031, 0.8907, 0.4161], ["Ge", 0.8913, 0.6173, 0.4137], ["Si", 0.0046, 0.2497, 0.364], ["Ge", 0.2516, 0.0032, 0.3661], ["Si", 0.0074, 0.7525, 0.3681], ["Ge", 0.2484, 0.5029, 0.3685], ["Si", 0.5027, 0.2509, 0.3658], ["Ge", 0.743, 0.9999, 0.3678], ["Si", 0.498, 0.7523, 0.3686], ["Ge", 0.7542, 0.5048, 0.3651], ["Si", 0.1223, 0.125, 0.3197], ["Ge", 0.3778, 0.375, 0.3197], ["Si", 0.1223, 0.625, 0.3197], ["Ge", 0.3778, 0.875, 0.3197], ["Si", 0.6223, 0.125, 0.3197], ["Ge", 0.8778, 0.375, 0.3197], ["Si", 0.6223, 0.625, 0.3197], ["Ge", 0.8778, 0.875, 0.3197], ["Si", 0.0027, 0.0, 0.274], ["Ge", 0.2472, 0.25, 0.274], ["Si", 0.0027, 0.5, 0.274], ["Ge", 0.2472, 0.75, 0.274], ["Si", 0.5027, 0.0, 0.274], ["Ge", 0.7472, 0.25, 0.274], ["Si", 0.5027, 0.5, 0.274], ["Ge", 0.7472, 0.75, 0.274], ["Si", 0.1223, 0.375, 0.2283], ["Ge", 0.3778, 0.125, 0.2283], ["Si", 0.1223, 0.875, 0.2283], ["Ge", 0.3778, 0.625, 0.2283], ["Si", 0.6223, 0.375, 0.2283], ["Ge", 0.8778, 0.125, 0.2283], ["Si", 0.6223, 0.875, 0.2283], ["Ge", 0.8778, 0.625, 0.2283], ["Si", 0.0027, 0.25, 0.1827], ["Ge", 0.2472, 0.0, 0.1827], ["Si", 0.0027, 0.75, 0.1827], ["Ge", 0.2472, 0.5, 0.1827], ["Si", 0.5027, 0.25, 0.1827], ["Ge", 0.7472, 0.0, 0.1827], ["Si", 0.5027, 0.75, 0.1827], ["Ge", 0.7472, 0.5, 0.1827], ["Si", 0.1223, 0.125, 0.137], ["Ge", 0.3778, 0.375, 0.137], ["Si", 0.1223, 0.625, 0.137], ["Ge", 0.3778, 0.875, 0.137], ["Si", 0.6223, 0.125, 0.137], ["Ge", 0.8778, 0.375, 0.137], ["Si", 0.6223, 0.625, 0.137], ["Ge", 0.8778, 0.875, 0.137], ["Si", 0.0008, 0.0013, 0.0923], ["Ge", 0.2478, 0.2513, 0.0895], ["Si", 0.0021, 0.5019, 0.0903], ["Ge", 0.249, 0.7503, 0.0901], ["Si", 0.4966, 0.0042, 0.0923], ["Ge", 0.7515, 0.2497, 0.0925], ["Si", 0.498, 0.5053, 0.0907], ["Ge", 0.7503, 0.7507, 0.0906], ["Si", 0.118, 0.3746, 0.0439], ["Ge", 0.3784, 0.1254, 0.0434], ["Si", 0.1196, 0.8784, 0.0475], ["Ge", 0.377, 0.6295, 0.0408], ["Si", 0.6238, 0.3762, 0.0502], ["Ge", 0.8892, 0.1344, 0.0466], ["Si", 0.6223, 0.8851, 0.0493], ["Ge", 0.8898, 0.6357, 0.0433], ["Si", 0.0171, 0.2388, 0.9954], ["Ge", 0.2199, 0.0204, 0.9993], ["Si", 0.0286, 0.7475, 0.9964], ["Ge", 0.2208, 0.5181, 0.996], ["Si", 0.5242, 0.241, 0.0044], ["Ge", 0.7349, 0.0308, 0.006], ["Si", 0.5292, 0.7472, 0.0027], ["Ge", 0.7412, 0.5133, 0.0045], ["O", 0.5212, 0.8955, 0.6336], ["Ti", 0.4194, 0.4405, 0.8079], ["Y", 0.7298, 0.9254, 0.643], ["O", 0.3106, 0.5245, 0.8494], ["O", 0.7417, 0.5067, 0.9455], ["O", 0.3314, 0.4394, 0.7588], ["O", 0.1492, 0.5761, 0.6452], ["Y", 0.882, 0.9849, 0.819], ["O", 0.048, 0.4969, 0.5069], ["O", 0.9356, 0.581, 0.8953], ["O", 0.1121, 0.0067, 0.7919], ["O", 0.9106, 0.1268, 0.7687], ["O", 0.0096, 0.5926, 0.8097], ["O", 0.0866, 0.97, 0.6263], ["O", 0.8313, 0.3305, 0.7288], ["O", 0.6686, 0.3243, 0.5773], ["Y", 0.8551, 0.3858, 0.899], ["Y", 0.4072, 0.4099, 0.9108], ["O", 0.3525, 0.0671, 0.6514], ["Ti", 0.6649, 0.7064, 0.5428], ["O", 0.0294, 0.7345, 0.5932], ["Y", 0.0438, 0.3957, 0.6508], ["Y", 0.7611, 0.9888, 0.5335], ["O", 0.5007, 0.5977, 0.8083], ["O", 0.1168, 0.4096, 0.7197], ["O", 0.2368, 0.4722, 0.9396], ["O", 0.7215, 0.1905, 0.5023], ["Ti", 0.6937, 0.0967, 0.9105], ["O", 0.117, 0.1387, 0.9793], ["Ti", 0.0342, 0.0242, 0.7354], ["O", 0.8525, 0.2544, 0.6299], ["O", 0.9625, 0.8727, 0.7495], ["O", 0.5218, 0.6703, 0.5759], ["O", 0.4174, 0.6935, 0.6773], ["Y", 0.4026, 0.9626, 0.8991], ["Ti", 0.4848, 0.8481, 0.6881], ["O", 0.4556, 0.3155, 0.9677], ["O", 0.8786, 0.5029, 0.6722], ["Y", 0.1832, 0.2058, 0.5515], ["O", 0.7988, 0.4745, 0.8292], ["O", 0.6385, 0.8196, 0.7002], ["O", 0.9442, 0.3067, 0.9577], ["Y", 0.6233, 0.847, 0.8313], ["O", 0.6337, 0.1535, 0.9867], ["O", 0.5739, 0.8816, 0.5268], ["O", 0.7057, 0.5476, 0.7388], ["Ti", 0.3447, 0.3429, 0.6235], ["O", 0.0298, 0.3626, 0.8601], ["O", 0.2532, 0.9463, 0.9493], ["Y", 0.1236, 0.5377, 0.8802], ["O", 0.7805, 0.8001, 0.5017], ["O", 0.7242, 0.2414, 0.8831], ["O", 0.4812, 0.076, 0.5089], ["O", 0.1576, 0.1501, 0.7168], ["Y", 0.1222, 0.1704, 0.8491], ["O", 0.3086, 0.786, 0.7904], ["Ti", 0.6655, 0.5289, 0.7972], ["O", 0.3664, 0.8778, 0.4821], ["O", 0.8721, 0.9999, 0.5936], ["Y", 0.5244, 0.266, 0.526], ["O", 0.7257, 0.7188, 0.8861], ["Y", 0.0919, 0.8977, 0.899], ["Y", 0.0661, 0.7826, 0.6669], ["Ti", 0.6341, 0.6474, 0.927], ["O", 0.9919, 0.0534, 0.8752], ["O", 0.1171, 0.1964, 0.6339], ["O", 0.5323, 0.5506, 0.902], ["Y", 0.5656, 0.1862, 0.8273], ["O", 0.8732, 0.372, 0.4757], ["O", 0.6632, 0.571, 0.6493], ["Y", 0.8484, 0.6378, 0.6142], ["O", 0.1603, 0.9351, 0.7038], ["O", 0.9841, 0.2031, 0.5637], ["O", 0.1295, 0.131, 0.4767], ["O", 0.1367, 0.6869, 0.7264], ["Ti", 0.2352, 0.285, 0.7415], ["O", 0.6402, 0.084, 0.5912], ["Ti", 0.9632, 0.1185, 0.6189], ["O", 0.6277, 0.3237, 0.6709], ["Y", 0.1298, 0.5768, 0.5675], ["O", 0.6239, 0.64, 0.4756], ["O", 0.7183, 0.0028, 0.8617], ["O", 0.9945, 0.8254, 0.9546], ["Y", 0.4372, 0.0174, 0.5837], ["O", 0.1884, 0.7401, 0.52], ["O", 0.1192, 0.6388, 0.9816], ["Ti", 0.8733, 0.6567, 0.8484], ["O", 0.4832, 0.002, 0.8258], ["Ti", 0.3512, 0.6959, 0.8378], ["O", 0.3321, 0.3061, 0.6819], ["O", 0.9663, 0.9769, 0.505], ["Ti", 0.6896, 0.224, 0.6241], ["O", 0.9655, 0.4806, 0.5913], ["O", 0.451, 0.7876, 0.868], ["O", 0.4126, 0.2305, 0.5867], ["Ti", 0.5145, 0.6169, 0.6307], ["O", 0.1952, 0.7303, 0.8642], ["O", 0.6525, 0.1668, 0.7595], ["Y", 0.3238, 0.9954, 0.7847], ["O", 0.4441, 0.9685, 0.7262], ["O", 0.954, 0.806, 0.8449], ["O", 0.9266, 0.0764, 0.6861], ["Ti", 0.7911, 0.1693, 0.7266], ["Ti", 0.1959, 0.0633, 0.6623], ["O", 0.3093, 0.279, 0.5017], ["O", 0.7413, 0.6861, 0.8049], ["Y", 0.4971, 0.1616, 0.7077], ["Y", 0.9837, 0.4053, 0.7817], ["O", 0.735, 0.9088, 0.7795], ["O", 0.2448, 0.0227, 0.5618], ["O", 0.5092, 0.4464, 0.5026], ["O", 0.533, 0.103, 0.9058], ["O", 0.7735, 0.9989, 0.9515], ["Y", 0.7913, 0.7633, 0.738], ["O", 0.7548, 0.5751, 0.5529], ["O", 0.2499, 0.0257, 0.8629], ["O", 0.6313, 0.6387, 0.9961], ["O", 0.4122, 0.3092, 0.8493], ["O", 0.7362, 0.7966, 0.5863], ["Y", 0.0911, 0.895, 0.5567], ["Y", 0.8527, 0.3662, 0.5519], ["Y", 0.1032, 0.7686, 0.7888], ["O", 0.8699, 0.7796, 0.6687], ["O", 0.578, 0.3841, 0.7969], ["O", 0.4187, 0.4868, 0.6287], ["O", 0.6865, 0.1025, 0.6777], ["O", 0.3717, 0.1903, 0.7638], ["Y", 0.2628, 0.5618, 0.7026], ["Ti", 0.7357, 0.4504, 0.6906], ["O", 0.5246, 0.7835, 0.951], ["O", 0.2087, 0.3837, 0.5933], ["O", 0.1401, 0.2817, 0.7899]]}, "structure_after_r2scan": {"lattice_angstrom": [[11.106, 0.0, 0.0], [0.0, 11.106, 0.0], [0.0, 0.0, 30.398]], "sites_fractional": [["Si", 0.0267, 0.0241, 0.4574], ["Ge", 0.2563, 0.2185, 0.4482], ["Si", 0.9918, 0.4592, 0.4581], ["Ge", 0.2563, 0.7652, 0.4641], ["Si", 0.4994, 0.9302, 0.4844], ["Ge", 0.7686, 0.2594, 0.4498], ["Si", 0.534, 0.5168, 0.458], ["Ge", 0.7394, 0.7347, 0.4489], ["Si", 0.1261, 0.3613, 0.4099], ["Ge", 0.4063, 0.0971, 0.4099], ["Si", 0.1261, 0.8776, 0.4133], ["Ge", 0.3762, 0.6204, 0.4179], ["Si", 0.6245, 0.3788, 0.4083], ["Ge", 0.8869, 0.1192, 0.4086], ["Si", 0.6087, 0.8795, 0.4162], ["Ge", 0.8929, 0.614, 0.4132], ["Si", 0.0035, 0.2482, 0.3629], ["Ge", 0.2503, 0.0016, 0.3651], ["Si", 0.0059, 0.7508, 0.367], ["Ge", 0.2471, 0.5003, 0.3674], ["Si", 0.4995, 0.2486, 0.3649], ["Ge", 0.7411, 0.9971, 0.3674], ["Si", 0.4964, 0.7493, 0.3681], ["Ge", 0.7535, 0.5026, 0.3647], ["Si", 0.1223, 0.125, 0.3197], ["Ge", 0.3778, 0.375, 0.3197], ["Si", 0.1223, 0.625, 0.3197], ["Ge", 0.3778, 0.875, 0.3197], ["Si", 0.6223, 0.125, 0.3197], ["Ge", 0.8778, 0.375, 0.3197], ["Si", 0.6223, 0.625, 0.3197], ["Ge", 0.8778, 0.875, 0.3197], ["Si", 0.0027, 0.0, 0.274], ["Ge", 0.2472, 0.25, 0.274], ["Si", 0.0027, 0.5, 0.274], ["Ge", 0.2472, 0.75, 0.274], ["Si", 0.5027, 0.0, 0.274], ["Ge", 0.7472, 0.25, 0.274], ["Si", 0.5027, 0.5, 0.274], ["Ge", 0.7472, 0.75, 0.274], ["Si", 0.1223, 0.375, 0.2283], ["Ge", 0.3778, 0.125, 0.2283], ["Si", 0.1223, 0.875, 0.2283], ["Ge", 0.3778, 0.625, 0.2283], ["Si", 0.6223, 0.375, 0.2283], ["Ge", 0.8778, 0.125, 0.2283], ["Si", 0.6223, 0.875, 0.2283], ["Ge", 0.8778, 0.625, 0.2283], ["Si", 0.0027, 0.25, 0.1827], ["Ge", 0.2472, 0.0, 0.1827], ["Si", 0.0027, 0.75, 0.1827], ["Ge", 0.2472, 0.5, 0.1827], ["Si", 0.5027, 0.25, 0.1827], ["Ge", 0.7472, 0.0, 0.1827], ["Si", 0.5027, 0.75, 0.1827], ["Ge", 0.7472, 0.5, 0.1827], ["Si", 0.1223, 0.125, 0.137], ["Ge", 0.3778, 0.375, 0.137], ["Si", 0.1223, 0.625, 0.137], ["Ge", 0.3778, 0.875, 0.137], ["Si", 0.6223, 0.125, 0.137], ["Ge", 0.8778, 0.375, 0.137], ["Si", 0.6223, 0.625, 0.137], ["Ge", 0.8778, 0.875, 0.137], ["Si", 0.0004, 0.0007, 0.0922], ["Ge", 0.2487, 0.2498, 0.0892], ["Si", 0.0023, 0.5007, 0.09], ["Ge", 0.249, 0.7495, 0.0899], ["Si", 0.4967, 0.0027, 0.0918], ["Ge", 0.7513, 0.2491, 0.0923], ["Si", 0.4982, 0.5039, 0.0902], ["Ge", 0.75, 0.7492, 0.0904], ["Si", 0.1175, 0.3718, 0.0432], ["Ge", 0.3775, 0.122, 0.042], ["Si", 0.1168, 0.8747, 0.0471], ["Ge", 0.3759, 0.6269, 0.0396], ["Si", 0.6213, 0.372, 0.0491], ["Ge", 0.8865, 0.1312, 0.0456], ["Si", 0.6208, 0.8814, 0.0481], ["Ge", 0.887, 0.6313, 0.0423], ["Si", 0.0176, 0.2347, 0.9952], ["Ge", 0.2178, 0.014, 0.9988], ["Si", 0.0264, 0.7423, 0.9963], ["Ge", 0.2187, 0.5149, 0.9953], ["Si", 0.525, 0.2353, 0.0027], ["Ge", 0.734, 0.0249, 0.005], ["Si", 0.5278, 0.7426, 0.0015], ["Ge", 0.7377, 0.5084, 0.0042], ["O", 0.5202, 0.8855, 0.6315], ["Ti", 0.4161, 0.4257, 0.8052], ["Y", 0.73, 0.9106, 0.6408], ["O", 0.3031, 0.5088, 0.8462], ["O", 0.737, 0.4961, 0.945], ["O", 0.3314, 0.4226, 0.7549], ["O", 0.1457, 0.5631, 0.6424], ["Y", 0.8776, 0.9675, 0.8169], ["O", 0.0599, 0.4976, 0.5018], ["O", 0.9313, 0.565, 0.8936], ["O", 0.1097, 0.9944, 0.7894], ["O", 0.9044, 0.1114, 0.7673], ["O", 0.0037, 0.5768, 0.8071], ["O", 0.0823, 0.957, 0.6227], ["O", 0.8257, 0.313, 0.7267], ["O", 0.6574, 0.3133, 0.5771], ["Y", 0.8505, 0.3715, 0.8985], ["Y", 0.4002, 0.3985, 0.909], ["O", 0.3464, 0.0468, 0.6487], ["Ti", 0.6613, 0.6925, 0.5418], ["O", 0.0252, 0.7203, 0.5899], ["Y", 0.0432, 0.3831, 0.6473], ["Y", 0.7555, 0.9836, 0.5308], ["O", 0.4975, 0.5801, 0.8065], ["O", 0.1164, 0.3952, 0.7164], ["O", 0.2323, 0.4656, 0.9383], ["O", 0.7257, 0.1955, 0.5021], ["Ti", 0.69, 0.0821, 0.9091], ["O", 0.1181, 0.1348, 0.9791], ["Ti", 0.0274, 0.0099, 0.7326], ["O", 0.8449, 0.2359, 0.6246], ["O", 0.9572, 0.858, 0.7492], ["O", 0.5177, 0.6518, 0.5746], ["O", 0.4131, 0.683, 0.6745], ["Y", 0.3983, 0.9456, 0.899], ["Ti", 0.4832, 0.8352, 0.6855], ["O", 0.46, 0.3057, 0.9639], ["O", 0.8746, 0.482, 0.6683], ["Y", 0.1836, 0.1909, 0.5489], ["O", 0.7931, 0.4612, 0.8285], ["O", 0.6369, 0.8028, 0.6969], ["O", 0.9464, 0.2978, 0.9556], ["Y", 0.618, 0.8328, 0.8297], ["O", 0.6332, 0.1466, 0.9844], ["O", 0.5639, 0.865, 0.5275], ["O", 0.7055, 0.5326, 0.737], ["Ti", 0.3437, 0.3276, 0.6218], ["O", 0.0224, 0.3472, 0.8569], ["O", 0.2465, 0.9397, 0.9478], ["Y", 0.1175, 0.5222, 0.8788], ["O", 0.7756, 0.7911, 0.5025], ["O", 0.721, 0.2258, 0.8808], ["O", 0.4979, 0.0655, 0.5062], ["O", 0.1494, 0.1367, 0.7138], ["Y", 0.1193, 0.1516, 0.8457], ["O", 0.3031, 0.7675, 0.7885], ["Ti", 0.6616, 0.513, 0.7954], ["O", 0.3638, 0.8803, 0.4784], ["O", 0.8704, 0.9803, 0.5895], ["Y", 0.5195, 0.2587, 0.5234], ["O", 0.7212, 0.7029, 0.8843], ["Y", 0.0874, 0.8836, 0.8983], ["Y", 0.0639, 0.7664, 0.6634], ["Ti", 0.6297, 0.6348, 0.9261], ["O", 0.9888, 0.0369, 0.8725], ["O", 0.11, 0.182, 0.631], ["O", 0.5245, 0.5411, 0.9013], ["Y", 0.5613, 0.1704, 0.8265], ["O", 0.8763, 0.372, 0.475], ["O", 0.6595, 0.5533, 0.6481], ["Y", 0.8461, 0.6202, 0.612], ["O", 0.1511, 0.9212, 0.7007], ["O", 0.9823, 0.1842, 0.5603], ["O", 0.1282, 0.1237, 0.4744], ["O", 0.134, 0.6735, 0.7236], ["Ti", 0.2298, 0.2706, 0.7387], ["O", 0.6416, 0.0689, 0.5891], ["Ti", 0.9606, 0.1039, 0.6138], ["O", 0.6218, 0.3088, 0.6699], ["Y", 0.129, 0.5651, 0.5642], ["O", 0.6233, 0.6301, 0.4739], ["O", 0.7139, 0.9866, 0.86], ["O", 0.9892, 0.8158, 0.9535], ["Y", 0.4362, 0.0018, 0.5801], ["O", 0.1889, 0.7352, 0.5172], ["O", 0.1197, 0.6365, 0.9806], ["Ti", 0.8659, 0.6417, 0.8471], ["O", 0.4797, 0.987, 0.8241], ["Ti", 0.3434, 0.6803, 0.8367], ["O", 0.3285, 0.2836, 0.679], ["O", 0.9611, 0.97, 0.5012], ["Ti", 0.6818, 0.2094, 0.6225], ["O", 0.9648, 0.4644, 0.5868], ["O", 0.4444, 0.7737, 0.8656], ["O", 0.411, 0.2144, 0.5849], ["Ti", 0.512, 0.6028, 0.6297], ["O", 0.1889, 0.7146, 0.8628], ["O", 0.6455, 0.1508, 0.758], ["Y", 0.3197, 0.978, 0.7838], ["O", 0.4396, 0.9517, 0.7246], ["O", 0.9483, 0.789, 0.8429], ["O", 0.919, 0.0584, 0.685], ["Ti", 0.7843, 0.152, 0.7254], ["Ti", 0.1899, 0.049, 0.6597], ["O", 0.3112, 0.2644, 0.5006], ["O", 0.7358, 0.671, 0.803], ["Y", 0.4912, 0.1432, 0.7061], ["Y", 0.9784, 0.3893, 0.7814], ["O", 0.7284, 0.8932, 0.7771], ["O", 0.2428, 0.0076, 0.5585], ["O", 0.5036, 0.4392, 0.5004], ["O", 0.529, 0.0865, 0.904], ["O", 0.7729, 0.9905, 0.9504], ["Y", 0.7877, 0.7475, 0.7362], ["O", 0.7504, 0.5581, 0.5511], ["O", 0.2469, 0.0082, 0.8607], ["O", 0.6306, 0.6348, 0.9941], ["O", 0.4099, 0.2964, 0.8475], ["O", 0.7296, 0.7759, 0.5869], ["Y", 0.0832, 0.8826, 0.5527], ["Y", 0.8406, 0.3505, 0.5504], ["Y", 0.0974, 0.751, 0.7868], ["O", 0.8688, 0.7623, 0.6668], ["O", 0.5744, 0.3682, 0.7941], ["O", 0.4127, 0.474, 0.6297], ["O", 0.6804, 0.0874, 0.6759], ["O", 0.3647, 0.1721, 0.7616], ["Y", 0.261, 0.5488, 0.6998], ["Ti", 0.7316, 0.4328, 0.6889], ["O", 0.5198, 0.7761, 0.9493], ["O", 0.2074, 0.3681, 0.5917], ["O", 0.1359, 0.2682, 0.7874]]}, "definitions": "The barrier for holes is the channel's valence edge less the insulator's, and that for electrons is the insulator's conduction edge less the channel's. By our own rule, the glass's valence edge passes over one filled level for every 20 anions, which in oxides usually puts it 0.2 to 0.7 eV under the highest, and with nitrogen can put it further. Its conduction edge passes over up to as many empty levels that are spread over fewer than ten atoms.", "run_times": ["r²SCAN and HSE06 on the channel's crystal in our DFT code (8 atoms): 40 s on 16 vCPUs (AMD EPYC).", "melt, quench and vibrations of the glass with PET-MAD, 6 runs (100 atoms): 2,021 to 2,573 s each on 4 vCPUs (AMD EPYC).", "r²SCAN relaxation of the glass in our DFT code, 6 runs (100 atoms): 117 to 569 s each on 16 vCPUs (AMD EPYC, Intel Xeon).", "levels of the glass in our DFT code, once with HSE06 and twice with dielectric-dependent PBE0, 6 runs (100 atoms): 233 to 410 s each on 16 vCPUs (AMD EPYC, Intel Xeon).", "melt and quench of the insulator on the channel with PET-MAD, 10 runs (220 atoms): 956 to 1,367 s each on 16 vCPUs (AMD EPYC).", "r²SCAN relaxation of the stack in our DFT code, 10 runs (220 atoms): 163 to 294 s each on 16 vCPUs (AMD EPYC, Intel Xeon)."]}